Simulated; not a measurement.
{"material": "amorphous SiO₂/largely crystalline HfO₂ with an oxide layer of 75% Pb and 25% Sm", "family": "dipole layers between amorphous silica and largely crystalline hafnia", "design": {"dopant": "Pb", "codopant": "Sm", "share": 25}, "added_cations_1e14_per_cm2": {"Pb": 5.44, "Sm": 1.81}, "method": "Learned potentials made this structure. NEP89 quenched the two films, and PET-MAD relaxed them, and then, with every mass set to 25 u, melted the middle of the stack at 5000 K, held it at 3200 K for 4.5 ps, cooled it to 1400 K in 9 ps and then to 100 K, and relaxed it. r²SCAN in our DFT code at 500 eV (PAW, Γ point, dipole correction) then relaxed it for up to 12 steps, towards 0.12 eV/Å. Atoms tagged 0 stayed where the potentials put them, and those tagged 2 moved as one body. The undoped stacks' and crystalline oxides' values were calculated beforehand in our DFT code, with the same PAW files. A threshold shift is the vacuum step of a blank, which is the same stack with a layer of HfO₂, less this stack's. The learned potential is poor for open 4f shells, so it melted Y in place of Sm, and only the DFT relaxation tells the two apart. There Sm is trivalent, with its 4f electrons held in the core, so their levels are left out of the gap.", "check_against_measurements": "This method missed its check: for six elements, differences between mean shifts were 0.32 V off, where 0.25 was allowed and predicting no change gives 0.44. That supports a large change's direction, and not its size. The other quantities are unchecked. No measured shift was compared for Pb. No measured shift was compared for Sm.", "limits": "There is no silicon channel, gate metal or fixed charge, and the layer was put at the interface by hand. The potentials have no explicit long-range electrostatics. PET-MAD's energies favour large dipoles more than r²SCAN's do, so it probably exaggerates differences between layers. The slab's free faces can set its gap. The melt's height is fixed by an assumed volume for each oxide, which the added thickness mostly repeats.", "note": "This is one small glass. Its step scatters from glass to glass by 0.6 to 1.2 V, depending on the layer, so only the mean of many is a prediction. A state's shares are as our DFT code divides it among the atoms, and another division would give other shares.", "caution": "Some of these results are doubtful; see the notes after them.", "zero_of_the_shifts": "The blank only adds HfO₂ to HfO₂, which should shift nothing, yet its vacuum step lies 0.26 ± 0.05 V from that of the stack with no layer, for an unknown cause. So the zero of these shifts is unsure by about that much, and those from the blank were mostly more negative than the measured ones.", "threshold_shift_of_all_cells_V": {"mean": -0.701, "standard_error": 0.072, "cells": 126, "mean_from_the_stack_with_no_layer": -0.436}, "r2SCAN": {"vacuum_step_hafnia_less_silica_eV": -2.612, "slab_gap_eV": 3.289, "highest_filled_state_shares": {"O": 0.96, "Si": 0.03, "Hf": 0.0, "Pb": 0.0, "Sm": 0.01}, "lowest_empty_state_shares": {"O": 0.37, "Si": 0.0, "Hf": 0.06, "Pb": 0.56, "Sm": 0.0}, "threshold_shift_V": 1.246, "largest_force_left_eV_per_angstrom": 0.097, "dopants": {"Pb": {"effective_coordination_number": 3.71, "oxygen_bond_angstrom": 2.371, "share_of_its_oxygens_on_Si": 0.26, "share_of_its_oxygens_on_Hf": 0.74}, "Sm": {"effective_coordination_number": 4.46, "oxygen_bond_angstrom": 2.257, "share_of_its_oxygens_on_Si": 0.8, "share_of_its_oxygens_on_Hf": 0.3}}, "Si_O_Si_bridges": 42, "oxygens_on_one_Si": 12, "O_O_bonds": 0}, "structure_from_the_learned_potentials": {"cell_angstrom": [10.5, 10.5, 30.0], "elements": "O O O O O Si Si O Si Si Si Si O O O O O O Si O O O Si O Si Si O Si Si O O O O O O Si O O O O Si O O O O Si Si Si O O O Si Si Si O O O O O O O Si O O O Si O O Si Si O O Hf O O O Hf Hf O O O O Hf O O Hf O O Hf O Hf O O O Hf O O O O O Hf Hf O O O O O O O Hf O O O O O O O Hf Hf Hf Hf O O O O O Hf O O Hf Hf O O Hf Hf O O Hf Hf O Hf Hf O O O O Pb O O O Sm Pb O Sm O Pb Pb O O Pb Pb", "tags": "00011101110100101100001110110011101000110001010010101100001001111000111112211211212111211122221112222112222221121112112221112222221211211211122111111111111111111", "positions_angstrom": [[0.65, 7.372, 8.86], [7.923, 1.244, 9.089], [8.606, 9.774, 6.076], [0.167, 5.26, 14.891], [4.919, 1.582, 12.446], [8.086, 6.675, 10.137], [7.054, 9.508, 6.519], [6.915, 6.613, 11.256], [8.1, 2.842, 9.492], [6.532, 6.577, 12.82], [3.577, 5.791, 7.451], [4.097, 9.206, 13.853], [9.646, 9.429, 8.384], [1.666, 3.479, 5.524], [8.981, 8.0, 10.4], [0.365, 2.667, 7.622], [1.287, 3.066, 13.702], [2.741, 6.556, 11.247], [6.63, 6.561, 7.254], [2.725, 1.775, 7.146], [2.504, 6.864, 6.852], [7.392, 6.573, 8.699], [0.366, 1.734, 13.256], [0.891, 1.169, 11.824], [6.623, 4.525, 14.857], [6.426, 0.661, 8.826], [5.576, 0.372, 10.177], [10.165, 4.406, 10.807], [10.016, 9.482, 6.816], [9.395, 3.806, 5.751], [9.511, 3.003, 10.334], [9.15, 5.486, 10.207], [3.104, 0.091, 11.032], [0.58, 0.2, 6.633], [7.878, 3.727, 15.612], [1.262, 1.297, 7.635], [8.175, 3.65, 8.064], [7.003, 2.709, 5.825], [6.871, 3.325, 10.395], [3.738, 4.151, 11.08], [0.353, 3.848, 6.475], [1.536, 0.612, 9.064], [5.041, 6.431, 7.543], [4.925, 9.495, 12.47], [3.737, 4.37, 6.705], [3.261, 6.595, 12.772], [5.783, 1.675, 6.134], [3.136, 2.977, 6.14], [6.536, 5.783, 15.893], [4.432, 2.27, 5.407], [3.303, 0.033, 14.375], [7.929, 3.869, 6.478], [2.674, 5.118, 10.416], [1.552, 0.229, 10.656], [6.676, 9.743, 8.092], [6.801, 7.912, 6.349], [5.627, 1.62, 7.769], [6.175, 0.134, 5.692], [4.886, 6.346, 12.891], [0.434, 5.36, 7.092], [0.163, 8.031, 6.399], [10.274, 8.547, 9.591], [0.695, 9.34, 10.663], [7.028, 5.071, 13.337], [2.995, 8.009, 13.545], [0.928, 6.899, 7.305], [2.892, 5.455, 8.882], [7.207, 5.324, 6.367], [4.645, 0.306, 11.509], [0.898, 4.644, 13.561], [1.195, 4.453, 10.348], [2.324, 5.469, 13.515], [10.467, 2.348, 19.103], [1.504, 10.499, 22.58], [10.249, 8.104, 24.59], [6.695, 6.476, 20.94], [7.041, 8.55, 15.571], [3.252, 1.416, 23.063], [10.349, 2.614, 17.096], [10.144, 6.432, 20.921], [6.753, 0.046, 24.535], [5.257, 1.141, 18.826], [10.25, 6.664, 23.067], [8.483, 1.49, 18.986], [7.754, 4.132, 18.523], [8.439, 5.222, 20.399], [5.0, 7.779, 22.776], [8.747, 7.334, 16.321], [1.318, 5.36, 20.369], [3.418, 1.081, 20.795], [5.001, 9.252, 24.165], [8.512, 5.25, 22.581], [3.251, 0.046, 24.536], [8.498, 7.776, 22.779], [8.27, 5.328, 16.987], [1.481, 6.883, 19.009], [5.088, 6.299, 18.835], [6.747, 8.105, 24.593], [5.0, 2.53, 22.773], [6.752, 5.295, 24.535], [5.001, 4.002, 24.164], [3.307, 2.15, 18.855], [7.246, 7.678, 13.713], [10.254, 5.295, 24.54], [3.251, 5.297, 24.538], [3.252, 8.106, 24.591], [8.512, 10.499, 22.581], [1.503, 5.249, 22.581], [10.253, 0.044, 24.538], [10.204, 7.531, 18.128], [5.37, 3.594, 14.486], [8.501, 2.527, 22.778], [3.212, 5.969, 20.927], [0.758, 8.262, 16.651], [10.187, 5.486, 17.628], [1.5, 7.777, 22.78], [4.421, 8.814, 19.579], [6.456, 7.761, 19.197], [3.249, 6.666, 23.065], [6.748, 6.666, 23.067], [1.501, 9.252, 24.166], [6.409, 8.539, 17.457], [4.75, 3.554, 19.366], [10.306, 4.821, 12.387], [5.006, 0.003, 22.58], [10.253, 2.855, 24.588], [8.501, 9.25, 24.165], [6.749, 2.856, 24.589], [1.504, 2.527, 22.776], [1.503, 4.001, 24.165], [8.581, 10.49, 20.386], [3.253, 2.855, 24.59], [9.67, 9.15, 19.345], [5.051, 5.177, 20.494], [6.75, 1.417, 23.065], [8.203, 6.654, 18.808], [10.047, 3.968, 20.259], [8.504, 4.001, 24.165], [5.118, 10.44, 20.453], [6.788, 1.247, 20.951], [6.681, 2.595, 19.389], [10.252, 1.414, 23.064], [5.002, 5.252, 22.579], [10.262, 1.08, 20.885], [1.527, 1.073, 18.838], [9.319, 2.148, 13.377], [1.861, 0.12, 16.168], [6.826, 3.95, 20.851], [7.842, 10.317, 15.483], [3.337, 2.039, 16.89], [5.522, 3.581, 12.0], [10.344, 7.604, 14.675], [6.913, 9.291, 20.411], [8.979, 1.664, 15.426], [5.097, 8.802, 15.05], [1.527, 9.844, 20.366], [3.472, 7.599, 17.87], [1.865, 3.673, 19.232], [0.445, 0.735, 14.581], [1.385, 4.289, 16.646], [4.993, 1.458, 15.253]]}, "structure_after_r2SCAN": {"cell_angstrom": [10.5, 10.5, 30.0], "elements": "O O O O O Si Si O Si Si Si Si O O O O O O Si O O O Si O Si Si O Si Si O O O O O O Si O O O O Si O O O O Si Si Si O O O Si Si Si O O O O O O O Si O O O Si O O Si Si O O Hf O O O Hf Hf O O O O Hf O O Hf O O Hf O Hf O O O Hf O O O O O Hf Hf O O O O O O O Hf O O O O O O O Hf Hf Hf Hf O O O O O Hf O O Hf Hf O O Hf Hf O O Hf Hf O Hf Hf O O O O Pb O O O Sm Pb O Sm O Pb Pb O O Pb Pb", "tags": "00011101110100101100001110110011101000110001010010101100001001111000111112211211212111211122221112222112222221121112112221112222221211211211122111111111111111111", "positions_angstrom": [[0.65, 7.372, 8.86], [7.923, 1.244, 9.089], [8.606, 9.774, 6.076], [0.15, 4.94, 14.905], [4.938, 1.222, 12.548], [8.084, 6.606, 10.131], [7.054, 9.508, 6.519], [6.904, 6.422, 11.227], [8.07, 2.828, 9.464], [6.526, 6.218, 12.764], [3.577, 5.791, 7.451], [4.12, 8.867, 13.736], [9.646, 9.429, 8.384], [1.666, 3.479, 5.524], [8.947, 7.952, 10.389], [0.365, 2.667, 7.622], [1.224, 2.773, 13.785], [2.647, 6.283, 11.293], [6.63, 6.561, 7.254], [2.725, 1.775, 7.146], [2.504, 6.864, 6.852], [7.392, 6.573, 8.699], [0.342, 1.466, 13.213], [0.957, 1.1, 11.77], [6.532, 4.15, 14.768], [6.426, 0.661, 8.826], [5.587, 0.338, 10.187], [10.142, 4.298, 10.777], [10.016, 9.482, 6.816], [9.395, 3.806, 5.751], [9.438, 2.921, 10.357], [9.16, 5.437, 10.248], [3.115, -0.091, 10.974], [0.58, 0.2, 6.633], [7.736, 3.273, 15.503], [1.262, 1.297, 7.635], [8.175, 3.65, 8.064], [7.003, 2.709, 5.825], [6.807, 3.299, 10.314], [3.543, 3.843, 10.966], [0.353, 3.848, 6.475], [1.536, 0.612, 9.064], [5.041, 6.431, 7.543], [4.9, 9.145, 12.319], [3.737, 4.37, 6.705], [3.244, 6.251, 12.777], [5.783, 1.675, 6.134], [3.136, 2.977, 6.14], [6.486, 5.397, 15.815], [4.432, 2.27, 5.407], [3.319, -0.3, 14.226], [7.929, 3.869, 6.478], [2.582, 4.935, 10.336], [1.568, 0.14, 10.61], [6.676, 9.743, 8.092], [6.801, 7.912, 6.349], [5.627, 1.62, 7.769], [6.175, 0.134, 5.692], [4.873, 5.973, 12.817], [0.434, 5.36, 7.092], [0.163, 8.031, 6.399], [10.238, 8.514, 9.579], [0.672, 9.287, 10.65], [6.99, 4.695, 13.261], [3.016, 7.666, 13.543], [0.928, 6.899, 7.305], [2.892, 5.455, 8.882], [7.207, 5.324, 6.367], [4.644, 0.042, 11.477], [0.906, 4.356, 13.584], [1.1, 4.338, 10.151], [2.365, 5.122, 13.568], [10.355, 1.658, 19.002], [1.358, 9.738, 22.454], [10.103, 7.343, 24.464], [6.544, 5.743, 20.827], [6.978, 7.988, 15.587], [3.106, 0.655, 22.938], [10.259, 2.024, 17.028], [10.003, 5.716, 20.793], [6.607, -0.715, 24.409], [5.109, 0.44, 18.694], [10.104, 5.903, 22.941], [8.365, 0.808, 18.863], [7.625, 3.468, 18.403], [8.304, 4.508, 20.272], [4.854, 7.018, 22.651], [8.711, 6.785, 16.356], [1.185, 4.652, 20.244], [3.275, 0.374, 20.682], [4.855, 8.491, 24.039], [8.366, 4.49, 22.455], [3.105, -0.714, 24.41], [8.352, 7.016, 22.653], [8.178, 4.763, 16.935], [1.416, 6.182, 18.925], [4.917, 5.604, 18.731], [6.601, 7.344, 24.467], [4.855, 1.769, 22.647], [6.606, 4.534, 24.41], [4.855, 3.241, 24.038], [3.192, 1.464, 18.721], [7.266, 7.25, 13.708], [10.108, 4.534, 24.414], [3.105, 4.536, 24.412], [3.106, 7.346, 24.465], [8.366, 9.738, 22.455], [1.357, 4.488, 22.455], [10.107, -0.716, 24.412], [10.122, 6.89, 18.09], [5.226, 3.294, 14.434], [8.356, 1.767, 22.652], [3.076, 5.218, 20.828], [0.72, 7.699, 16.708], [10.069, 4.83, 17.63], [1.354, 7.016, 22.654], [4.243, 8.115, 19.495], [6.292, 7.056, 19.105], [3.104, 5.906, 22.94], [6.603, 5.905, 22.941], [1.356, 8.491, 24.04], [6.187, 7.904, 17.406], [4.63, 2.861, 19.218], [10.396, 4.601, 12.363], [4.86, -0.758, 22.454], [10.107, 2.094, 24.462], [8.356, 8.49, 24.04], [6.604, 2.095, 24.463], [1.358, 1.766, 22.65], [1.358, 3.24, 24.039], [8.429, 9.809, 20.27], [3.108, 2.094, 24.464], [9.552, 8.472, 19.297], [4.908, 4.461, 20.363], [6.604, 0.657, 22.939], [8.05, 6.002, 18.74], [9.917, 3.253, 20.168], [8.359, 3.24, 24.039], [4.973, 9.739, 20.323], [6.64, 0.545, 20.82], [6.555, 1.902, 19.253], [10.107, 0.653, 22.938], [4.856, 4.491, 22.453], [10.13, 0.364, 20.77], [1.413, 0.375, 18.692], [9.279, 1.805, 13.296], [1.866, -0.376, 15.981], [6.697, 3.22, 20.727], [7.914, 9.668, 15.541], [3.202, 1.465, 16.756], [5.38, 3.317, 11.914], [10.275, 7.226, 14.699], [6.768, 8.594, 20.287], [8.88, 1.146, 15.349], [5.132, 8.49, 14.922], [1.408, 9.137, 20.21], [3.345, 6.953, 17.708], [1.745, 2.968, 19.129], [0.446, 0.366, 14.447], [1.311, 3.69, 16.594], [4.991, 1.081, 15.05]]}, "notes_on_the_results": {"known_limit": "Where our DFT code holds a lanthanide's 4f shell in the core, it uses pslibrary's PAW files with an added f projector. That projector was set by agreement with VASP, so a repeat in VASP isn't wholly independent. "}, "run_times": ["melt and quench of 2 cells with the learned potential PET-MAD, 64 runs (161 atoms): 2,015 to 6,331 s each on 4 vCPUs (AMD EPYC, Intel Xeon).", "r²SCAN relaxation in our DFT code, 127 runs (161 atoms): 126 to 974 s each on 16 vCPUs (AMD EPYC, Intel Xeon).", "HSE06 single point in our DFT code, 4 runs (161 atoms): 677 to 1,255 s each on 16 vCPUs (AMD EPYC, Intel Xeon)."]}